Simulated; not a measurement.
{"formula": "CaCuIn2", "space_group": "Cmcm", "property": "vacancy", "of": {"defect": "Cu vacancy", "charge": 0}, "method": {"name": "r²SCAN supercell, relaxed in a fixed cell", "program": "dft", "known_error": "In 25 pure metals the vacancy's energy was 0.3 eV from the measured one on average and up to 1.1 eV off; no alloy or metallic compound was checked, and of magnetic compounds only two oxides, whose O vacancies were 0.3 and 0.9 eV too high."}, "notes": ["It is in a supercell of 48 atoms that repeats every 10.7 Å."], "caution": "Some of these results are doubtful; see the notes after them.", "values": {"formation_energy_with_its_atom_put_in_its_element_eV": 0.58, "the_same_with_no_atom_moved_eV": 0.67, "element_as": "fcc Cu (space group Fm-3m)", "change_of_net_moment_muB": 0.0}, "structure": {"cell": {"a": 4.432, "b": 10.74, "c": 7.431}, "sites": [["Ca", "4c", 0, 0.067, 0.25], ["Cu", "4c", 0, 0.7846, 0.25], ["In", "8f", 0, 0.3557, 0.0516]], "relaxed_in": "r²SCAN", "starting_structure": "a measured one from the Crystallography Open Database"}, "ground_state": {"method": "r²SCAN", "program": "dft", "energy_above_hull_meV_per_atom": 39, "magnetic_order": "none"}, "notes_on_the_results": {"notes": ["The energy with no atom moved is rough, since it adds the gain by relaxing as found on the relaxation's coarser k-points.", "Relaxing moves the nearest atoms: 6 In by between 0.11 Å inwards and 0.03 Å outwards; 3 Ca by 0.01 to 0.20 Å inwards.", "The final run's finer k-points raised the vacancy's energy by 0.09 eV, which is included. A learned potential (PET-OMat) gave DFT its first guess, and found no other low minimum by pushing the atoms around this vacancy.", "The crystal lies above a mixture that has elemental Cu, so Cu's chemical potential in it may be above the element's, which would raise the energy by as much."]}, "run_times": {"this_property": ["The learned potential PET-OMat, relaxations of a supercell with a vacancy (47 atoms, 1 defect position): 27 s on 16 vCPUs (AMD EPYC).", "r²SCAN relaxation in a fixed cell, 2 runs (16 k-points, 4 steps): 29 s (47 atoms) and 32 s (48 atoms) on 16 vCPUs (AMD EPYC).", "r²SCAN single point, 5 runs: from 11 s (8 atoms, 864 k-points) to 1.8 min (47 atoms, 144 k-points) on 16 vCPUs (AMD EPYC), summing to 3.5 min.", "r²SCAN single point (8 atoms, 96 k-points): 13 s on 4 vCPUs (Intel Xeon).", "Together these used 80 vCPU-minutes.", "Its runs, timed or not, include those on the perfect crystal, but not any shared ones behind its element's energy."]}}